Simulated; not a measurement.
{"formula": "NbRu2Pt", "space_group": "P4/mmm", "property": "Mössbauer parameters", "of": {"nucleus": "99Ru"}, "method": {"name": "r²SCAN", "program": "dft", "known_error": "In our tests its isomer shifts missed 11 measured ones by 0.06 mm/s on average, of a range of 1.9."}, "notes": ["The parameters are for atoms at rest. Velocities are for the γ ray of 89.4 keV. The coupling is eQVzz, for the excited level's tabulated quadrupole moment Q of +231 mb (Stone, IAEA, INDC(NDS)-0833, 2021).", "The isomer shift is against Ru metal, from the density at the nucleus by a straight line that is fitted to the measured shifts of 11 sites. Four of those are complex ions, which we calculated in salts of our own choice. We haven't compared this nucleus's calculated couplings with measured ones.", "Spin–orbit coupling is left out, which can move the gradients at and beside Pt. In our tests it moved some heavy elements' by next to nothing, and Bi's in Bi₂Se₃ by over half."], "values": {"sites": {"Ru": {"isomer_shift_mm_per_s": -0.1, "quadrupole_coupling_mm_per_s": -0.11, "Vzz_1e21_V_per_m2": -1.36, "asymmetry": 0.79, "Vzz_axis": "at right angles to c"}}}, "structure": {"cell": {"a": 3.918, "c": 3.848}, "sites": [["Nb", "1a", 0, 0, 0], ["Ru", "2e", 0, 0.5, 0.5], ["Pt", "1c", 0.5, 0.5, 0]], "relaxed_in": "r²SCAN", "starting_structure": "a calculated one from the Alexandria database"}, "ground_state": {"method": "r²SCAN", "program": "dft", "energy_above_hull_meV_per_atom": 0, "magnetic_order": "none"}, "notes_on_the_results": {"notes": ["By Löwdin's projections, Ru's d orbitals hold 7.29 electrons, and dxy + dx²−y² − (dxz + dyz)/2 − dz² is +0.07, with z along the axis of Vzz. These counts move charge from anions to cations, so they compare only between sites with like neighbours, and to about 0.03 electron. A positive imbalance makes Vzz more positive, but uneven p orbitals, which aren't counted, often outweigh it."]}, "run_times": {"this_property": ["r²SCAN single point with electric field gradients (4 atoms, 16,758 k-points): 17 s on 16 vCPUs (AMD EPYC).", "r²SCAN single point with electric field gradients (4 atoms, 6,656 k-points): 27 s on 4 vCPUs (AMD EPYC).", "r²SCAN single point (4 atoms, 3,528 k-points): 17 s on 4 vCPUs (AMD EPYC).", "Together these used 7.5 vCPU-minutes."]}}